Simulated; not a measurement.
{"formula": "KSmF4", "space_group": "Pnma", "property": "refractive index and optical absorption", "method": {"name": "r²SCAN by independent particles, moved to HSE06's gap, without excitons, local fields, phonons or spin–orbit coupling", "program": "our DFT code"}, "notes": ["The 4f electrons of Sm are held in the core, so every transition from or to them is missing, and the real crystal can absorb light below these onsets.", "The onsets rest on HSE06's gap, which is too narrow in such halides, and leave out excitons, which lower a real edge and so take back part of that error. In our tests on five, that gap lay from 1.5 eV under the measured edge of absorption to 0.3 above it.", "The remaining notes are on the crystal's structure and ground state.", "Sm is calculated as trivalent, with its 4f electrons held in the core, so their moment and levels are left out. Its PAW file is pslibrary's, regenerated with an added f projector that was set by agreement with VASP.", "Sm's empty 4f level may really lie below the conduction band, and narrow the gap.", "The gap in r²SCAN is usually too narrow, unless a real 4f level lies inside it."], "caution": "The crystal's structure or ground state is in some doubt; see the notes after the results.", "values": {"refractive_index_at_long_wavelengths": 1.51, "electronic_permittivity": 2.29, "refractive_index_at_589_nm": 1.52, "refractive_index_at_589_nm_by_polarisation": {"along a": 1.52, "along b": 1.53, "along c": 1.52}, "birefringence_at_long_wavelengths": 0.009, "birefringence_at_589_nm": 0.009, "abbe_number": 99, "onset_of_direct_absorption_at_1_per_μm_eV": 9.64, "onset_above_band_gap_eV": 0.1, "onset_of_direct_absorption_at_10_per_μm_eV": 10.22, "direct_absorption_at_589_nm_per_μm": 0, "efficiency_of_an_ideal_solar_cell_0.5_μm_thick_by_direct_absorption_percent": 0.0}, "structure": {"cell": {"a": 6.154, "b": 3.673, "c": 15.447}, "sites": [["K", "4c", 0.2226, 0.25, 0.2024], ["Sm", "4c", 0.2514, 0.25, 0.9401], ["F", "4c", 0.0045, 0.25, 0.058], ["F", "4c", 0.0913, 0.25, 0.8082], ["F", "4c", 0.1045, 0.25, 0.3669], ["F", "4c", 0.1357, 0.25, 0.5367]], "relaxed_in": "r²SCAN", "starting_structure": "a measured one from the Crystallography Open Database"}, "ground_state": {"method": "r²SCAN", "program": "our DFT code", "energy_above_hull_meV_per_atom": 0, "magnetic_order_without_4f_moments": "none"}, "notes_on_the_results": {"notes": ["Every transition is moved up by 1.34 eV, which makes the least direct gap 9.61 eV, as in HSE06. The band gap in HSE06 is 9.54 eV, and without phonons nothing is absorbed between the two.", "The transition across r²SCAN's least direct gap, at Γ, is allowed: its Kane energy 2|p|²/m is 2.39 eV, as a mean over polarisations (3.2 along a, 4.0 along b and 0.00 along c). That is summed over the 2 transitions within about 0.03 eV of the lowest. Another strong transition lies only 0.10 eV higher, and isn't counted.", "Some polarisation reaches 1 per μm at 9.62 eV, and at 9.71 eV all of them do, a spread of 0.10 eV. By axis, it is first reached at 9.62 eV along a, 9.62 eV along b and 9.71 eV along c.", "Up to 17 eV, the mean ε₂, smoothed, has a peak of 4.6 at 12.5 eV.", "The remaining notes are on the crystal's structure and ground state.", "Learned potentials relaxed some other structures of this formula and put them higher, and DFT didn't calculate them, so one may still be lower."], "on_the_method": {"known_error": "We have no test with 4f electrons held in the core, and in our tests on 54 other crystals with direct gaps over 1.2 eV, it missed the refractive index measured below the gap by 3% on average."}}, "run_times": {"this_property": ["Our DFT code, HSE06 single point with band energies (24 atoms, 18 k-points, bands at 8 k-points): 3.2 min on 16 vCPUs (AMD EPYC).", "Our DFT code, r²SCAN single point with independent-particle optics, 2 runs (24 atoms, 48 k-points): 31 s (1 k-point for the optics, 80 empty bands) and 18 min (110 empty bands) on 4 vCPUs (AMD EPYC).", "Together these used 2.1 vCPU-hours."]}}